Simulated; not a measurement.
{"formula": "TbCr4Al8", "space_group": "I4/mmm", "property": "surface energy and work function", "of": {"face": "(1 0 1)", "terminations": ["TbCr2Al2, with Al at 1.24 Å beneath it as cut", "Al, with Al at 0.34 Å and Cr2Al2 at 1.02 Å beneath it as cut"]}, "method": {"name": "r²SCAN on a slab", "program": "our DFT code", "known_error": "In our r²SCAN tests on four faces of Fe and Ni, work functions were 0.25 to 1.0 eV too low, and Fe's mean surface energy matched measurement; other magnets' are untested."}, "notes": ["The slab was started in the crystal's magnetic order, and no other was tried at the face.", "The surface stress is rough: in our test on one face of a metal, it went from 0.8 to 1.9 N/m with the mesh and the thickness.", "The moments are sizes, for each element's outermost atoms, however deep those lie. Each is within a sphere whose radius is about 0.4 of its atom's shortest bond, so a change in that bond at the face changes the value by that alone.", "The cut breaks 21.3 Al–Al (2.82 to 3.23 Å), 17.1 Cr–Al (2.61 to 2.75 Å), 10.7 Tb–Al (3.15 to 3.30 Å), 4.3 Cr–Cr (2.59 Å) and 4.3 Tb–Cr (3.44 Å) bonds per nm², for the two new faces together.", "The slab's two sides differ, so its energy and stress are their means, and any pair of numbers is in the order of the terminations.", "The slab is bare and stoichiometric. A learned potential (PET-OMat) chose its cut and starting positions, from which r²SCAN relaxed it, with its middle held. A reconstruction may have been missed, and no other thickness was tried.", "The remaining notes are on the crystal's structure and ground state.", "Tb is calculated as trivalent, with its 4f electrons held in the core, so their moment and levels are left out. Its PAW file is pslibrary's, regenerated with an added f projector that was set by agreement with VASP.", "r²SCAN can give a metal moments that are too large, or that the real one lacks, and can choose the wrong order."], "values": {"mean_surface_energy_J_per_m2": 1.64, "work_function_eV": [3.88, 4.38], "mean_tensile_surface_stress_averaged_over_directions_N_per_m": 0.3, "outer_atoms_move_out_from_slab_middle_A": [{"Al": -0.08, "Cr": 0.04, "Tb": -0.13}, {"Al": -0.16}], "moment_within_spheres_of_topmost_atoms_μB": [{"Cr": 3.56}, {"Cr": 3.13}], "their_moment_within_spheres_in_the_crystal_μB": [{"Cr": 2.9}, {"Cr": 2.9}]}, "structure": {"cell": {"a": 9.017, "c": 5.19}, "sites": [["Tb", "2a", 0, 0, 0], ["Cr", "8f", 0.25, 0.25, 0.25], ["Al", "8i", 0.3488, 0, 0], ["Al", "8j", 0.2745, 0.5, 0]], "relaxed_in": "r²SCAN", "starting_structure": "a calculated one from the Materials Project", "slab": {"atoms": 78, "thickness_A": 13.5, "surface_cell": {"a": 9.02, "b": 10.4, "gamma": 90.0}}}, "ground_state": {"method": "r²SCAN", "program": "our DFT code", "energy_above_hull_meV_per_atom": 0, "magnetic_order_without_4f_moments": "antiferromagnetic"}, "notes_on_the_results": {"notes": ["Another cut of this face gives 1.63 J/m², as the mean of its two sides."]}, "run_times": {"this_property": ["The learned potential PET-OMat, first guess at the structure, which DFT may not use (26 atoms): 9 s on 4 vCPUs (AMD EPYC).", "The learned potential PET-OMat, screening and relaxations of candidate slabs, 4 runs: from 37 s (at most 96 atoms, 1 face) to 3.0 min (at most 200 atoms, 6 faces) on 16 vCPUs, summing to 7.1 min.", "Our DFT code, r²SCAN relaxation in a fixed cell, 5 runs (spin-polarised, cell with vacuum): from 78 s (52 atoms, 21 k-points, 7 steps) to 7.6 min (78 atoms, 16 k-points, 6 steps) on 16 vCPUs, summing to 18 min.", "Our DFT code, r²SCAN single point, 8 runs (spin-polarised): from 1.8 min (26 atoms, 540 k-points) to 7.6 min (78 atoms, 36 k-points, cell with vacuum) on 16 vCPUs, summing to 26 min.", "Together these used 14 vCPU-hours.", "These runs were for 5 cuts of its faces together."]}}